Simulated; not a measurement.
{"formula": "LaPt5Sn2", "space_group": "Immm", "property": "relaxed structure and formation energy", "method": {"name": "r²SCAN", "program": "our DFT code", "known_error": "On alloys and other crystals with few anions or none in our tests, it missed measured formation enthalpies by 0.05 eV per atom and volumes by 1.5% on average. Its competing phases and elements may have used any of our builds. Put on one zero, their energies agreed within 0.13 meV per atom in nine of ten, but about one magnetic run in fifty ended in another state."}, "notes": ["The values with spin–orbit coupling rest on a further run, with no atom moved. All the others leave it out. In our tests on six compounds, our DFT code and VASP differed by 0.01 eV per atom on average in the coupling's effect on the formation energy.", "The hull is built from a list of measured and predicted phases of these elements, in the same method. Most of those were relaxed by a learned potential and then loosely by DFT, which in a few left the potential's cell as it was.", "In our tests the cohesive energies of 22 transition metals missed by 0.4 eV per atom on average, and a compound carries its elements' errors in proportion.", "The states at the Fermi level are averaged over about 0.1 eV.", "A label such as Pt1 counts that element's sites, in the structure's order.", "The formation energy is relative to double hcp La, fcc Pt and grey Sn.", "Our list of phases has no other structure of this formula, so none was compared.", "r²SCAN puts grey tin, the reference for Sn, about 0.1 eV per atom too far below white tin, the metal (against the real difference in Mehl et al., arXiv:2010.07168). So a metal's formation energy can be about 0.1 eV too high for each Sn atom, as our fit to measured intermetallics also finds, with a wide scatter. That changes its energy above the hull only where elemental Sn is a competing phase."], "structure": {"cell": {"a": 4.07, "b": 7.138, "c": 10.995}, "sites": [["La", "2a", 0, 0, 0], ["Pt", "2d", 0.5, 0, 0.5], ["Pt", "8l", 0, 0.1984, 0.374], ["Sn", "4j", 0.5, 0, 0.2572]], "relaxed_in": "r²SCAN", "before_relaxation": {"source": "a guess, made by putting other elements into a known structure and scaling its cell", "space_group": "Immm", "cell": {"a": 4.2, "b": 7.519, "c": 10.328}, "sites": [["La", "2a", 0, 0, 0], ["Pt", "2d", 0.5, 0, 0.5], ["Pt", "8l", 0, 0.197, 0.3557], ["Sn", "4j", 0.5, 0, 0.2505]]}}, "values": {"formation_energy_eV_per_atom": -0.667, "energy_above_hull_meV_per_atom": 149, "cohesive_energy_eV_per_atom": 5.52, "band_gap_eV": 0.0, "states_at_fermi_level_per_eV_per_atom": 0.62, "unenhanced_sommerfeld_coefficient_mJ_per_K2_per_mol_of_atoms": 1.45, "density_g_per_cm3": 14.05, "volume_Å3_per_atom": 19.96, "magnetic_order": "none", "formation_energy_with_spin_orbit_eV_per_atom": -0.63, "band_gap_with_spin_orbit_eV": 0.0, "states_at_fermi_level_with_spin_orbit_per_eV_per_atom": 0.59, "dimensions_of_bonding": 3, "is_polar": false, "nearest_neighbours_Å": {"Pt–Sn": 2.59, "La–Pt": 3.27}, "neighbours": {"La": "10 Pt (8 at 3.27 and 2 at 3.57 Å) and 4 Sn at 3.48 Å", "Pt1": "2 Sn at 2.67 Å, 8 Pt at 2.84 Å and 2 La at 3.57 Å", "Pt2": "3 Sn (1 at 2.59 and 2 at 2.79 Å), 4 Pt (1 at 2.77, 1 at 2.83 and 2 at 2.84 Å) and 2 La at 3.27 Å", "Sn": "7 Pt (2 at 2.59, 1 at 2.67 and 4 at 2.79 Å) and 2 La at 3.48 Å"}, "lowest_mixture_of_other_formulas": [{"formula": "PtSn", "space_group": "P6_3/mmc", "share_of_atoms": 0.432, "formation_energy_eV_per_atom": -0.607, "structure_is_from": "the Materials Project"}, {"formula": "La2Pt7", "space_group": "R-3m", "share_of_atoms": 0.409, "formation_energy_eV_per_atom": -0.962, "structure_is_by_analogy": true}, {"formula": "La3Pt8Sn3", "space_group": "C2/m", "share_of_atoms": 0.159, "formation_energy_eV_per_atom": -1.008, "structure_is_by_analogy": true}], "energy_above_that_mixture_meV_per_atom": 149}, "notes_on_the_results": {"notes": ["DFT reaches this structure both by itself and after a learned potential has taken the relaxation's first steps. No distortion of lower symmetry was looked for, except any that an order of spins or orbitals brings, so the crystal may be unstable against one.", "No lower state came from starting with parallel spins."]}, "run_times": {"relaxation_and_ground_state": ["The learned potential PET-MAD, first guess at the structure, which DFT may not use (8 atoms): 14 s on 4 vCPUs (AMD EPYC).", "Our DFT code, r²SCAN single point, 6 runs (8 atoms): from 10 s (288 k-points, light settings) to 21 s (540 k-points) on 4 vCPUs (AMD EPYC), summing to 1.7 min.", "Our DFT code, r²SCAN relaxation (8 atoms, 240 k-points, 7 steps): 12 s on 16 vCPUs (AMD EPYC).", "Our DFT code, r²SCAN relaxation (8 atoms, 128 k-points, 5 steps): 17 s on 4 vCPUs (AMD EPYC).", "Our DFT code, r²SCAN single point with band energies (8 atoms, 300 k-points, bands at 233 k-points): 11 s on 16 vCPUs (AMD EPYC).", "Our DFT code, r²SCAN single point with density of states (8 atoms, 135 k-points, 1,080-point k-mesh for the density of states): 10 s on 16 vCPUs (AMD EPYC).", "Our DFT code, r²SCAN+SOC single point with density of states (8 atoms, 135 k-points, 1,080-point k-mesh for the density of states): 27 s on 16 vCPUs (AMD EPYC).", "Together these used 25 vCPU-minutes."]}}